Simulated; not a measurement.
{"formula": "Ru2HfGa", "space_group": "Fm-3m", "property": "Mössbauer parameters", "of": {"nucleus": "99Ru"}, "method": {"name": "r²SCAN", "program": "dft", "known_error": "In our tests its isomer shifts missed 11 measured ones by 0.06 mm/s on average, of a range of 1.9."}, "notes": ["The parameters are for atoms at rest. Velocities are for the γ ray of 89.4 keV.", "The isomer shift is against Ru metal, from the density at the nucleus by a straight line that is fitted to the measured shifts of 11 sites. Four of those are complex ions, which we calculated in salts of our own choice.", "The values leave out spin–orbit coupling."], "structure": {"cell": {"a": 6.235}, "sites": [["Ru", "8c", 0.25, 0.25, 0.25], ["Hf", "4a", 0, 0, 0], ["Ga", "4b", 0.5, 0.5, 0.5]], "relaxed_in": "r²SCAN", "starting_structure": "a calculated one from the Materials Project"}, "values": {"sites": {"Ru": {"isomer_shift_mm_per_s": -0.43, "quadrupole_coupling_mm_per_s": 0}}}, "ground_state": {"method": "r²SCAN", "program": "dft", "energy_above_hull_meV_per_atom": 17, "magnetic_order": "none"}, "notes_on_the_results": {"notes": ["By Löwdin's projections, Ru's d orbitals hold 7.47 electrons. These counts move charge from anions to cations, so they compare only between sites with like neighbours, and to about 0.03 electron."]}, "run_times": {"this_property": ["r²SCAN single point with electric field gradients, 2 runs (4 atoms): 25 s (19×19×19 k-mesh) and 46 s (25×25×25 k-mesh) on 4 vCPUs (Intel Xeon).", "r²SCAN single point (4 atoms, 15×15×15 k-mesh): 21 s on 4 vCPUs (Intel Xeon).", "Together these used 6.1 vCPU-minutes."]}}